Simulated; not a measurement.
{"formula": "VO(AsO4)", "space_group": "P2_1/c", "property": "lattice thermal conductivity", "of": {"temperature_K": 600}, "method": {"name": "the phonons' Boltzmann equation with three-phonon, four-phonon and isotope scattering, and wave-like tunnelling between branches, on forces from r²SCAN+rVV10", "program": "The DFT code, phono3py 4.13 and FourPhonon 1.3, with our own scripts for the force constants", "known_error": "In our test of r²SCAN near 300 K on 44 crystals that are bonded in three dimensions, it lay typically 13% above single crystals' measured values and 50% above polycrystals', and one in ten was off by a factor of 2."}, "notes": ["The conductivity is a mean over directions, for the perfect lattice as it is at 0 K, whether or not that survives to this temperature.", "The force constants were fitted to the forces in 70 randomly displaced supercells, with Born charges found by perturbation theory with r²SCAN.", "The strongest bonds set the cubic forces' share, which says little of a loosely held atom.", "The carriers' medians are weighted by the heat that each mode carries, and that of the free path needn't be the product of the other two. These medians follow whichever modes still carry the heat, so more scattering can raise them.", "The carriers' speed along a direction is only its part that way, and the figures that name no direction are of the mean.", "Branches are counted from the lowest at each wavevector.", "The phonons' mesh has 175 wavevectors, and a listed mode's share of the heat is that of all its equivalent wavevectors together. The modes nearest Γ also stand for the longer waves that the mesh misses, so their shares, and those of the lowest frequencies, depend on the mesh. The four-phonon rates are sampled at random, so the lifetime and share of a mode that is scattered mostly that way can be far off.", "Tunnelling between branches is in the conductivity, and is left out of the shares of the heat and of the medians.", "Wavevectors q are in the reciprocal axes of the conventional cell.", "The remaining notes are on the crystal's structure and ground state.", "In our tests on thirteen oxides of pentavalent V, the gap in r²SCAN was from 13% narrower than the measured one to 30% wider, and more often wider."], "structure": {"cell": {"a": 6.297, "b": 8.243, "c": 8.913, "beta": 134.8}, "sites": [["V", "4e", 0.1198, 0.1744, 0.1582], ["As", "4e", 0.3821, 0.7487, 0.8435], ["O", "4e", 0.1063, 0.1372, 0.6411], ["O", "4e", 0.1243, 0.6193, 0.6402], ["O", "4e", 0.2274, 0.6307, 0.3975], ["O", "4e", 0.3407, 0.1367, 0.4423], ["O", "4e", 0.4677, 0.1328, 0.2161]], "relaxed_in": "r²SCAN+rVV10", "starting_structure": "a measured one from the Crystallography Open Database"}, "values": {"conductivity_W_per_m_K": 3.5, "conductivity_by_axis_W_per_m_K": {"a": 4.8, "b": 1.4, "c": 4.7}, "principal_conductivities_W_per_m_K": [1.4, 4.3, 4.9], "isotopically_pure_conductivity_W_per_m_K": 3.5, "conductivity_in_100_nm_grains_W_per_m_K": 3.0, "conductivity_by_axis_within_one_100_nm_grain_W_per_m_K": {"a": 4.2, "b": 1.2, "c": 4.0}, "frequency_below_which_heat_is_carried_in_100_nm_grains_cm-1": {"50%": 80, "90%": 330}, "percent_of_heat_by_the_lowest_three_branches_in_100_nm_grains": 51, "lattice_thermal_diffusivity_mm2_per_s": 1.1, "isochoric_heat_capacity_MJ_per_m3_K": 3.14, "heat_carriers": {"median_free_path_nm": 13, "median_speed_km_per_s": 2.8, "median_lifetime_ps": 3.7, "percent_of_heat_capacity_that_carries_half_the_heat": 0.93}, "heat_carriers_along_the_best_direction": {"median_speed_km_per_s": 2.6, "median_lifetime_ps": 3.5, "percent_of_heat_capacity_that_carries_half_the_heat": 0.72}, "heat_carriers_along_the_worst_direction": {"median_speed_km_per_s": 2.1, "median_lifetime_ps": 6.5, "percent_of_heat_capacity_that_carries_half_the_heat": 0.23}, "frequency_below_which_heat_is_carried_cm-1": {"50%": 70, "90%": 303}, "percent_of_heat_by_frequency_cm-1": {"0 to 50": 24, "50 to 100": 43, "100 to 150": 13, "150 to 200": 4, "200 to 250": 4, "250 to 300": 2, "300 to 350": 3, "350 to 400": 2, "400 to 450": 1, "over 450": 4}, "percent_of_heat_by_branch": {"1": 17, "2": 26, "3": 15, "4": 5, "5": 4, "6": 2, "7 to 84": 30}, "modes_that_carry_the_most_heat": [{"branch": 3, "at": "q = (1/7, 1/5, −1/5)", "equivalent_wavevectors": 4, "frequency_cm-1": 63, "speed_km_per_s": 6.3, "lifetime_ps": 6.1, "percent_of_heat": 3.5}, {"branch": 2, "at": "q = (1/7, 0, −1/5)", "equivalent_wavevectors": 2, "frequency_cm-1": 32, "speed_km_per_s": 4.3, "lifetime_ps": 21, "percent_of_heat": 3.1}, {"branch": 3, "at": "q = (1/7, 0, −1/5)", "equivalent_wavevectors": 2, "frequency_cm-1": 57, "speed_km_per_s": 6.8, "lifetime_ps": 7.8, "percent_of_heat": 2.9}, {"branch": 2, "at": "q = (0, 0, 1/5)", "equivalent_wavevectors": 2, "frequency_cm-1": 36, "speed_km_per_s": 3.3, "lifetime_ps": 24, "percent_of_heat": 2.8}, {"branch": 3, "at": "q = (1/7, 0, 0)", "equivalent_wavevectors": 2, "frequency_cm-1": 65, "speed_km_per_s": 6.0, "lifetime_ps": 6.2, "percent_of_heat": 2.2}, {"branch": 2, "at": "q = (1/7, 1/5, 0)", "equivalent_wavevectors": 4, "frequency_cm-1": 57, "speed_km_per_s": 4.9, "lifetime_ps": 5.9, "percent_of_heat": 2.2}, {"branch": 2, "at": "q = (1/7, 1/5, −1/5)", "equivalent_wavevectors": 4, "frequency_cm-1": 39, "speed_km_per_s": 4.0, "lifetime_ps": 9.4, "percent_of_heat": 2.2}, {"branch": 3, "at": "q = (1/7, 1/5, 0)", "equivalent_wavevectors": 4, "frequency_cm-1": 70, "speed_km_per_s": 5.2, "lifetime_ps": 4.6, "percent_of_heat": 2.0}], "heat_capacity_weighted_anharmonic_linewidth_percent_of_frequency": 3.7, "cubic_forces_at_classical_thermal_displacements_percent_of_harmonic": 21, "four_phonon_percent_of_heat_carrying_phonons_scattering": 17, "tunnelling_percent_of_conductivity": 18}, "ground_state": {"method": "r²SCAN+rVV10", "program": "dft", "energy_above_hull_meV_per_atom": 0, "magnetic_order": "none"}, "notes_on_the_results": {"notes": ["The direction of the lowest principal value lies along b.", "The conductivity would be 19% higher without four-phonon scattering, and unchanged in the relaxation-time approximation.", "Our own correction for the longest sound waves, which phono3py's mesh samples poorly, gives 13% of the conductivity.", "The grains' walls are taken to scatter every phonon. The conductivity in grains includes 0.66 W/(m K) of tunnelling, which was calculated again with the walls' scattering added to the modes' widths. The values by axis within one grain include tunnelling.", "Tunnelling isn't calculated again for the mean values without four-phonon scattering and with one isotope of each element, but is held at 0.65 W/(m K).", "By the fitted force constants, the lowest optical mode at Γ is 69 cm⁻¹, moving the atoms mostly along a, with 37% of its kinetic energy on As, 35% on O and 29% on V; and the lowest mode of the waves that double the cell, at q = (0, 1/2, 0), is 49 cm⁻¹, moving the atoms mostly along a, with 37% of its kinetic energy on O, 36% on As and 27% on V. A mode can be low because its atoms are heavy, so these shares needn't show which atom is held most loosely.", "A separate calculation of its harmonic spectrum, by frozen waves, found no imaginary mode at its own wavevectors."]}, "run_times": {"this_property": ["Drawing of randomly displaced supercells: 3 s on 4 vCPUs (AMD EPYC).", "r²SCAN+rVV10 single point, 74 runs: from 9 s (84 atoms, 4 k-points) to 41 s (140 atoms, 2×2×2 k-mesh) on 16 vCPUs, summing to 21 min.", "r²SCAN DFPT permittivity and Born charges with their ground state (28 atoms, 54 k-points, further k-points of its own for the field's response): 42 s on 16 vCPUs (AMD EPYC).", "phono3py and FourPhonon, phonon Boltzmann transport with three-phonon scattering and randomly sampled four-phonon processes, after a fit of force constants to given forces (28 atoms, 175 three-phonon q-points): 9.4 min on 16 vCPUs (AMD EPYC).", "Together these used 8.4 vCPU-hours."]}}